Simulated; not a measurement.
{"formula": "CaYIn2", "space_group": "P4/mmm", "property": "optical response and colour of a metal", "method": {"name": "r²SCAN", "program": "dft", "known_error": "In our tests on 21 metals, its reflectance near 633 nm missed the measured one by 4 percentage points in the median, but by 19 to 28 in copper, TiN and AuAl₂, and in an earlier test by 38 in VN."}, "notes": ["The spectrum is that of independent particles, without local fields or spin–orbit coupling. The free electrons' damping isn't calculated, but taken as 0.1 eV. The transitions between bands are smeared by 0.1 eV, and their lifetimes, which would smooth peaks and dips, are left out.", "A reflectance is a flat surface's at normal incidence, and the colour is that of its mirror reflection in daylight. They and ε are means over polarisations. The film is free-standing and has that mean ε, and the sunlight is AM1.5G. The sphere is far smaller than the wavelength, and a value for a range is a mean over photon energy.", "The lowest plasmon is taken as the first energy at which ε₁ rises through zero with an ε₂ under 2, or under 5 if that zero is sharp. The strongest peak of energy loss can lie far higher. Over 8 eV ε₁ often grazes zero, so the plasmon can be many eV wide, and another zero could have counted. Its energy hasn't been tested against measurement."], "structure": {"cell": {"a": 5.391, "c": 3.747}, "sites": [["Ca", "1a", 0, 0, 0], ["Y", "1c", 0.5, 0.5, 0], ["In", "2e", 0, 0.5, 0.5]], "relaxed_in": "r²SCAN", "starting_structure": "a calculated one from the Alexandria database"}, "values": {"unscreened_plasma_energy_of_free_electrons_eV": 4.71, "polarisation_of_plasmon_and_onset": "none, as they are those of the mean ε", "lowest_plasmon_eV": 11.93, "interband_onset_eV": null, "reflectance_percent": {"450 nm": 66, "550 nm": 62, "633 nm": 58, "650 nm": 56}, "permittivity_at_633_nm": {"ε1": 0.13, "ε2": 26}, "interband_ε2": {"0.5 eV": 18, "0.75 eV": 23, "1 eV": 20, "1.25 eV": 23, "1.5 eV": 23, "2 eV": 26, "3 eV": 8.9, "5 eV": 5.2}, "colour_CIELAB": {"L*": 82, "a*": -1, "b*": -4, "C*": 4}, "sunlight_absorbed_by_an_opaque_piece_percent": 40, "daylight_through_a_10_nm_film_percent": 18, "width_of_hyperbolic_range_eV": 0.0, "absorption_of_a_small_sphere_in_water_um2_per_um3": {"400 to 700 nm": 15, "700 to 1350 nm": 5.8}, "mean_interband_ε2_from_800_to_2500_nm": 21}, "ground_state": {"method": "r²SCAN", "program": "dft", "energy_above_hull_meV_per_atom": 11, "magnetic_order": "none"}, "notes_on_the_results": {"notes": ["The mean ε₁ first rises through zero at 1.06 eV, but with an ε₂ of 23 that is too damped to count as a plasmon. The lowest zero that is sharp, or has little loss, is the plasmon at 11.93 eV.", "Up to 8 eV, the mean ε₂ of the transitions between bands has a local peak of 26 at 2.0 eV. It is already over 1 at 0.3 eV, the lowest energy that is looked at, so no onset is given. A clear window, in which it stays under 1 just above the plasmon, is looked for only where the plasmon lies under 5 eV.", "At 633 nm, by axis, ε is 1.5 + 23i across c and −2.6 + 32i along c. Depending on the polarisation, it reflects 55% across c and 62% along c, a contrast of 7 points.", "The absorption of a small sphere of it in water has no strong, clear peak between 0.5 and 5 eV, but rises to 94 μm² per μm³ by 5 eV. The sphere's plasmon needs ε₁ near −3.5 and a small ε₂.", "From 0.98 eV to 1.62 eV, ε₁ is negative for one polarisation and positive for another, and that is the widest of several such stretches. But to count as hyperbolic it has to be larger in size than ε₂ in both, and no such range is 0.05 eV wide. Within that stretch it comes nearest at 1.00 eV, where ε is −4.0 + 27i across c and 2.3 + 14i along c."]}, "run_times": {"this_property": ["r²SCAN single point with independent-particle optics (4 atoms, 512 k-points, 65 bands, k·p interpolation between the k-points): 49 s on 4 vCPUs (AMD EPYC)."]}}